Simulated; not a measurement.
{"formula": "Rh5Zn3", "space_group": "Cmmm", "property": "Bader charges", "method": {"name": "r²SCAN, with Bader's analysis of the density", "program": "our DFT code", "known_error": "In our tests on over 100 crystals, our DFT code's and VASP's mean charges of an element differed by 0.01 e in the median, and by about 0.3 e at most, in perchlorates, where our DFT code's match a calculation with all the electrons."}, "notes": ["Sites are numbered by element in the order of the structure's list, and are given only where an element's atoms differ by 0.05 e or more.", "A Bader charge is not an oxidation state: in a salt it's usually smaller, and in an alloy it also counts how the atoms share the space.", "Our own script averages the atoms' charges, and gives any maximum of the density on a bond between two like atoms of a non-metal or metalloid to those atoms.", "Electrons between the atoms, as in an electride, count as an atom's unless the density has a maximum there."], "structure": {"cell": {"a": 6.097, "b": 8.433, "c": 4.215}, "sites": [["Rh", "2a", 0, 0, 0], ["Rh", "4e", 0.25, 0.25, 0], ["Rh", "4h", 0.2623, 0, 0.5], ["Zn", "2b", 0.5, 0, 0], ["Zn", "4j", 0, 0.24, 0.5]], "relaxed_in": "r²SCAN", "starting_structure": "a calculated one from the Alexandria database"}, "values": {"mean_charges_e": {"Rh": -0.29, "Zn": 0.48}, "charges_of_unlike_sites_e": {"Rh1": -0.08, "Rh2": -0.33, "Rh3": -0.35}, "mean_basin_volumes_Å3": {"Rh": 15.4, "Zn": 10.4}}, "ground_state": {"method": "r²SCAN", "program": "our DFT code", "energy_above_hull_meV_per_atom": 92, "magnetic_order": "none"}, "run_times": {"this_property": ["Our DFT code, r²SCAN single point with Bader charges (8 atoms, 768 k-points): 39 s on 4 vCPUs (Intel Xeon)."]}}